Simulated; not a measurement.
{"formula": "LiBa4Sb3O12", "space_group": "Im-3m", "property": "relaxed structure and formation energy", "method": {"name": "r²SCAN", "program": "dft", "known_error": "On oxides and halides in our tests, it missed measured formation enthalpies by 0.07 eV per atom and volumes by 1% on average. Its competing phases and elements may have used any of our builds. Put on one zero, their energies agreed within 0.13 meV per atom in nine of ten, but about one magnetic run in fifty ended in another state."}, "notes": ["A learned potential took the relaxation's first steps, and DFT finished it. No distortion of lower symmetry was looked for, except any that an order of spins or orbitals brings, so the crystal may be unstable against one.", "The values with spin–orbit coupling rest on a further run, with no atom moved. All the others leave it out.", "The hull is built from a list of measured and predicted phases of these elements, in the same method. Most of those were relaxed by a learned potential and then loosely by DFT, which in a few left the potential's cell as it was.", "A label such as O1 counts that element's sites, in the structure's order.", "The formation energy is relative to bcc Li, bcc Ba, rhombohedral Sb and O₂ molecules.", "Our list of phases has no other structure of this formula, so none was compared.", "The gap in r²SCAN is typically 20 to 30% too narrow, by our tests."], "caution": "Some of these results are doubtful; see the notes after them.", "structure": {"cell": {"a": 8.239}, "sites": [["Li", "2a", 0, 0, 0], ["Ba", "8c", 0.25, 0.25, 0.25], ["Sb", "6b", 0, 0.5, 0.5], ["O", "12d", 0.25, 0, 0.5], ["O", "12e", 0.269, 0, 0]], "relaxed_in": "r²SCAN", "before_relaxation": {"source": "a calculated one from the Materials Project", "space_group": "Im-3m", "cell": {"a": 8.349}, "sites": [["Li", "2a", 0, 0, 0], ["Ba", "8c", 0.25, 0.25, 0.25], ["Sb", "6b", 0, 0.5, 0.5], ["O", "12d", 0.25, 0, 0.5], ["O", "12e", 0.2686, 0, 0]]}}, "values": {"formation_energy_eV_per_atom": -2.382, "energy_above_hull_meV_per_atom": 0, "cohesive_energy_eV_per_atom": 4.95, "band_gap_eV": 2.48, "density_g_per_cm3": 6.61, "volume_Å3_per_atom": 13.98, "magnetic_order": "none", "formation_energy_with_spin_orbit_eV_per_atom": -2.376, "band_gap_with_spin_orbit_eV": 2.48, "dimensions_of_bonding": 3, "is_polar": false, "nearest_neighbours_Å": {"Sb–O": 1.9, "Li–O": 2.22, "Ba–O": 2.91}, "neighbours": {"Li": "6 O at 2.22 Å [LiO₆ octahedron]", "Ba": "12 O (6 at 2.91 and 6 at 2.92 Å) [BaO₁₂ cuboctahedron]", "Sb": "6 O (2 at 1.90 and 4 at 2.06 Å) [SbO₆ octahedron]", "O1": "2 Sb at 2.06 Å (180° apart) and 4 Ba at 2.91 Å", "O2": "1 Sb at 1.90 Å, 1 Li at 2.22 Å and 4 Ba at 2.92 Å"}, "shortest_distances_of_other_pairs_Å": {"Li–Ba": 3.57, "Ba–Sb": 3.57}, "lowest_mixture_of_other_formulas": [{"formula": "Ba4Sb2O9", "space_group": "P6_3/m", "share_of_atoms": 0.667, "formation_energy_eV_per_atom": -2.485, "structure_is_by_analogy": true}, {"formula": "BaSb2O6", "space_group": "P-31m", "share_of_atoms": 0.2, "formation_energy_eV_per_atom": -2.075, "structure_is_from": "the Materials Project"}, {"formula": "Li3SbO4", "space_group": "P2/c", "share_of_atoms": 0.133, "formation_energy_eV_per_atom": -2.022, "structure_is_from": "the Materials Project"}], "energy_above_that_mixture_meV_per_atom": -41}, "notes_on_the_results": {"notes": ["Through its 6 O, Li shares faces with 8 Ba, and corners with 6 Sb. Through its 12 O, Ba shares faces with 2 Li, 6 Ba and 6 Sb, and corners with 12 Ba. Through its 6 O, Sb shares faces with 8 Ba, and corners with 2 Li and 4 Sb (Sb–O–Sb 180°).", "The relaxed crystal is itself among the listed phases, one from the Materials Project, and the Materials Project or the COD lists a sample in its space group.", "No moments survive from a start with parallel spins.", "Whether the band gap is direct is left open, since the calculated cell is nearly 4 copies of a smaller one, whose bands it folds together."]}, "run_times": {"relaxation_and_ground_state": ["r²SCAN single point, 3 runs (20 atoms): from 5 s (3×3×3 k-mesh) to 17 s (32 k-points, spin-polarised) on 4 vCPUs (AMD EPYC), summing to 32 s.", "r²SCAN relaxation (20 atoms, 32 k-points, 4 steps): 16 s on 4 vCPUs (AMD EPYC).", "r²SCAN single point with band energies, 2 runs (20 atoms, 32 k-points): 9 s (bands at 4 k-points) and 16 s (bands at 19 k-points) on 4 vCPUs (AMD EPYC).", "r²SCAN+SOC single point with band energies (20 atoms, 3×3×3 k-mesh, bands at 6 k-points): 9 s on 16 vCPUs (AMD EPYC).", "Together these used 7.3 vCPU-minutes."]}}